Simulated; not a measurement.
{"series": "Crystals of Al and Nb", "what_changes": "the composition, and with it the structure", "about": "These values are gathered from the members' own records, and the series may have further members that aren't given here. A pair of members is compared in the methods that have both. The methods disagree on it if two put it in opposite orders, each by more than any stated margin, and it's otherwise too close to tell if one is within that margin. Signs are counted likewise. A percentage is null where the mean size is within the margin. Agreement between methods doesn't show that they're right.", "quantities": [{"quantity": "the static energy of formation from the elements, in eV an atom", "methods_and_checks": ["Plane-wave PAW DFT, with no Hubbard U or spin–orbit coupling. rev-vdW-DF2 made the structures, and the other functionals are single points on those. Each energy had a search for lower electronic states, and is extrapolated to no smearing. optB88-vdW is close kin to rev-vdW-DF2, so their agreement shows little, and RPBE has no dispersion, which leaves layered and molecular crystals strained or unbound. Against 26 measured enthalpies of formation of silicides and aluminides, the mean absolute error was 0.032 eV an atom (5.9% of the mean size) in rev-vdW-DF2, 0.046 (8.6%) in r²SCAN+rVV10, 0.049 (9.1%) in optB88-vdW and 0.026 (4.8%) in RPBE. In rev-vdW-DF2, 226 differences between them of over 0.1 eV an atom (0.29 on average) were 15% off, and 100% had the right sign. So rev-vdW-DF2 met our pass mark (0.07 eV an atom and 15%, with differences under 50% off and 85% right in sign). Other solids weren't checked."], "members": [{"member": "NbAl3 in I4/mmm (139)", "rev-vdW-DF2": -0.42, "r²SCAN+rVV10": -0.481, "optB88-vdW": -0.423, "RPBE": -0.42}, {"member": "Nb2Al in P4_2/mnm (136)", "rev-vdW-DF2": -0.283, "r²SCAN+rVV10": -0.346, "optB88-vdW": -0.281, "RPBE": -0.299}, {"member": "Nb3Al in Pm-3n (223)", "rev-vdW-DF2": -0.174, "r²SCAN+rVV10": -0.22, "optB88-vdW": -0.173, "RPBE": -0.189}], "agreement": {"margin": 0.01, "all methods": {"on_each_member's_sign": {"agree": 3, "disagree": 0}, "on_each_pair's_order": {"agree": 3, "disagree": 0}}, "r²SCAN+rVV10 against rev-vdW-DF2": {"on_each_member's_sign": {"agree": 3, "disagree": 0}, "on_each_pair's_order": {"agree": 3, "disagree": 0}, "mean_difference": -0.0567, "mean_absolute_difference_as_percent_of_the_mean_size": 19.4, "mean_absolute_difference_in_changes_between_members_as_percent_of_their_mean_size": 6.9}, "optB88-vdW against rev-vdW-DF2": {"on_each_member's_sign": {"agree": 3, "disagree": 0}, "on_each_pair's_order": {"agree": 3, "disagree": 0}, "mean_difference": 0.0, "mean_absolute_difference_as_percent_of_the_mean_size": 0.7, "mean_absolute_difference_in_changes_between_members_as_percent_of_their_mean_size": 2.0}, "RPBE against rev-vdW-DF2": {"on_each_member's_sign": {"agree": 3, "disagree": 0}, "on_each_pair's_order": {"agree": 3, "disagree": 0}, "mean_difference": -0.0103, "mean_absolute_difference_as_percent_of_the_mean_size": 3.5, "mean_absolute_difference_in_changes_between_members_as_percent_of_their_mean_size": 6.5}}}]}